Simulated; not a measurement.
{"formula": "Lu2SiO5", "space_group": "P2_1/c", "property": "point defect", "of": {"defect": "interstitial Si"}, "method": {"name": "r²SCAN supercell at one k-point, searched from several starting structures in PBEsol, corrected for its size, and set against HSE06's band edges", "program": "VASP 6.6.1, with our DFT code for the band edges and the permittivity, and pydefect 0.10.1 for the correction"}, "notes": ["Charges from +4 to −2 were calculated, in a supercell of 128 atoms whose images lie 12.1 Å apart. There, at one mean-value k-point, away from Γ, VASP relaxed 26 defect structures with PBEsol, and then, with r²SCAN, the best at each charge that the defect held. A relaxation stops, often at its first step in the second functional, once it is predicted to gain under 4 meV more in the first or 8 meV in the second, and that gain is counted. One that runs out of steps may have up to 50 meV left. The size correction (after Kumagai and Oba) uses a static permittivity of 10.6 to 12.7 by axis.", "The remaining notes are on the crystal's structure and ground state.", "A real form can lie above another if it is made at high pressure or temperature. DFT can also misrank two forms, as r²SCAN puts rutile above anatase, and hcp Co above bcc.", "The gap in r²SCAN is typically 20 to 30% too narrow, by our tests."], "caution": "Some of these results are doubtful; see the notes after them.", "structure": {"cell": {"a": 9.044, "b": 6.636, "c": 6.609, "beta": 101.55}, "sites": [["Lu", "4e", 0.0328, 0.1187, 0.2296], ["Lu", "4e", 0.3557, 0.141, 0.0082], ["Si", "4e", 0.2978, 0.5966, 0.0002], ["O", "4e", 0.1081, 0.1216, 0.925], ["O", "4e", 0.1152, 0.6455, 0.9769], ["O", "4e", 0.2884, 0.0599, 0.3023], ["O", "4e", 0.3565, 0.0632, 0.6842], ["O", "4e", 0.3993, 0.704, 0.5031]], "relaxed_in": "r²SCAN", "starting_structure": "a measured one from the Crystallography Open Database"}, "values": {"host_band_gap_eV": 6.35, "stable_charges": [4, 2, 1, 0, -1, -2], "transition_levels": [{"charges": "+4/+2", "above_valence_band_eV": 2.96, "below_conduction_band_eV": 3.38}, {"charges": "+2/+1", "above_valence_band_eV": 4.19, "below_conduction_band_eV": 2.16}, {"charges": "+1/0", "above_valence_band_eV": 4.37, "below_conduction_band_eV": 1.98}, {"charges": "0/-1", "above_valence_band_eV": 4.86, "below_conduction_band_eV": 1.49}, {"charges": "-1/-2", "above_valence_band_eV": 4.88, "below_conduction_band_eV": 1.46}], "formation_energy_with_fermi_level_at_valence_band_top_eV": {"+4": -8.76, "+3": -5.08, "+2": -2.84, "+1": 1.35, "0": 5.72, "-1": 10.57, "-2": 15.46}, "formation_energy_with_fermi_level_in_mid_gap_eV": 3.51, "growth_for_these_energies": {"favours_the_defect": "most", "chemical_potentials_from_elements_at_0_K_eV": {"Si": 0.0}, "in_equilibrium_with": ["the phases into which the crystal would decompose, in its place", "elemental Si"]}, "opposite_growth": {"chemical_potentials_from_elements_at_0_K_eV": {"Si": -7.37}, "in_equilibrium_with": ["the phases into which the crystal would decompose, in its place", "O₂ gas at 1000 K and 1 bar", "solid Lu₂O₃ from the Materials Project", "solid Lu₆Si₄O₁₇ (structure by analogy)"], "adds_to_formation_energy_eV": 7.37}, "unpaired_electrons": {"+4": 0, "+2": 0, "+1": 1, "0": 0, "-1": 1, "-2": 0}, "capture_of_a_carrier": {"charge_before": 1, "captures": "hole", "zero_phonon_line_eV": 4.19, "relaxation_energy_eV": 1.05, "mean_phonon_energy_meV": 83, "huang_rhys_factor": null, "classical_barrier_to_nonradiative_capture_eV": 2.33, "emission_peak_if_radiative_eV": 3.13, "emission_width_at_300_K_eV": 0.73}}, "ground_state": {"method": "r²SCAN", "program": "our DFT code", "energy_above_hull_meV_per_atom": 19, "magnetic_order": "none"}, "notes_on_the_results": {"notes": ["Aligned by the mean electrostatic potential, HSE06's valence-band top lies 0.83 eV below r²SCAN's, and its conduction-band bottom 0.29 eV above r²SCAN's, whose gap is 5.22 eV with the supercell's settings. Unless it is said below, a deep level stays put while those edges move, so its depth changes by that edge's shift.", "The level (+4/+2) takes more than one electron at once (negative U), and there the charge +3 lies 0.72 eV higher.", "At a charge of +2, it has 3 O at 1.68 to 1.74 Å, and one Lu atom has moved 0.7 Å away from it. At a charge of +1, with one unpaired electron and 68% of the atoms' spin on one Lu, two Si and one O, it has 3 O at 1.65 to 1.79 Å, and one Lu atom has moved 1.0 Å away from it. At a charge of +4, it has 4 O at 1.62 Å, and one Lu atom has moved 0.9 Å away from it. At a charge of 0, it has 2 O at 1.66 to 1.84 Å, and one O atom has moved 1.2 Å away from it. At a charge of −1, with one unpaired electron and 39% of the atoms' spin on one Si, it has 1 O at 1.71 Å, and one O atom has moved 1.0 Å away from it.", "These energies put the crystal 8 meV per atom above its competing phases of other formulas, which is within the functional's error, so it is taken as level with them, which narrows the chemical potentials' range or fixes them.", "At a charge of +1 the defect can capture a hole from the valence-band top, which frees 4.19 eV. The atoms then move, by 9.4 amu^½ Å in mass-weighted distance, and give 1.05 eV to phonons, so the emission peaks at 3.13 eV. Of that relaxation, 0.31 eV is the correction for the cell's size, mostly for the ions' polarisation beyond it. The motion and its forces are only those within the cell. By the forces that set off that motion, the phonons' mean energy is 83 meV, and so the Huang–Rhys factor is 13. That makes the band 0.70 eV wide at half its height in the cold, and 0.73 eV at 300 K. The two states' parabolas cross 2.3 eV up, which is the classical barrier to capture without light. Any error in HSE06's gap passes into these energies. Stiff modes rule the phonons' mean energy, and far softer ones the atoms' motion, so that Huang–Rhys factor can't be trusted. The hole is taken from its band's edge, though by this method it first traps itself in this crystal, by 0.69 eV, which would lower the zero-phonon line by as much. In our tests in GaN, this method's emission peaks were 0.15 to 0.9 eV too low.", "O₂ is taken as no richer than at 1000 K and 1 bar, and all else is at 0 K. With the Fermi level less than 2.19 eV above the valence-band top its energy is below zero, so it would form until it had pushed the Fermi level back.", "The size correction reaches 2.7 eV, so the energy at a charge of +4 and +3 is less sure. The charges +1 and −1 are stable by 0.09 eV at most, which is within this method's error, so they may not all be stable. Its structure at a charge of −2 isn't described here, and may differ by bonds that are broken or made. Each charge's spin was chosen at a k-point that splits degenerate levels, and in PBEsol unless another came close there, so a higher one may be the true one. Only its likeliest places were calculated, so a lower one may have been missed. Only the nearest neighbours are listed, so longer bonds may be left out. HSE06 often makes so wide a gap too narrow, by a few tenths of an eV or, in the widest, by over 2 eV, so levels may lie further from one edge or both than is given, and one just inside the true gap may be missed. The edges' error also passes into the formation energies of charged states, and of those with a shallow or localised carrier.", "The remaining notes are on the crystal's structure and ground state.", "The crystal lies 19 meV per atom above another structure of this formula, a measured one (COD 2300211) in space group C2/c."], "on_the_method": {"known_error": "This sort of defect wasn't checked systematically, but donors' levels deeper than 0.1 eV were 0.4 eV from measured ones on average, and anion vacancies' 0.6 eV; formation energies were 0.5 eV off for Schottky and Frenkel pairs, nearly all in halides, and a like calculation of neutral oxygen vacancies was 0.8 eV off."}}, "run_times": {"this_property": ["Our DFT code, r²SCAN single point (32 atoms, 24 k-points): 24 s on 4 vCPUs (AMD EPYC).", "Our DFT code, HSE06 single point with band energies (32 atoms, 18 k-points, bands at 2 k-points): 2.9 min on 16 vCPUs (AMD EPYC).", "Our DFT code, r²SCAN single point with band energies (32 atoms, 54 k-points, bands at 4 k-points): 13 s on 16 vCPUs (AMD EPYC).", "Our DFT code, r²SCAN DFPT Γ-point phonons, permittivity and Born charges with their ground state (32 atoms, 24 k-points, further k-points of its own for the field's response): 2.2 min on 16 vCPUs (AMD EPYC).", "pydefect, finite-size charge corrections, 29 runs: 2 to 3 s each on 4 vCPUs, summing to 70 s.", "Its runs, timed or not, include those on the perfect crystal, and any on an element, but not those behind its hull of competing phases."]}}